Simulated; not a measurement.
{"formula": "CuAuIn2S4", "space_group": "Fmm2", "property": "point defect", "of": {"defect": "In vacancy"}, "method": {"name": "HSE06 supercell at one k-point, with the atoms held where r²SCAN left them after a search in PBEsol, and corrected for its size", "program": "VASP 6.6.1, with our DFT code for the band gap and the permittivities, and pydefect 0.10.1 for the correction"}, "notes": ["Charges from +3 to −3 were calculated, in a supercell of 48 atoms whose images lie 10.6 Å apart. There, at one mean-value k-point, away from Γ, VASP relaxed 37 defect structures with PBEsol, and then, with r²SCAN, the best at each charge that the defect held. A relaxation stops, often at its first step in the second functional, once it is predicted to gain under 4 meV more in the first or 8 meV in the second, and that gain is counted. One that runs out of steps may have up to 50 meV left. The size correction (after Kumagai and Oba) uses a static permittivity of 10.2 to 12.8 by axis.", "VASP then ran HSE06 on six of the defect's structures and on the perfect cell, with the atoms held. Those are the states that were stable in r²SCAN or might become so, and the hybrid hasn't tested any other charge. The valence-band top is the perfect cell's highest level, moved by r²SCAN's step from its k-point to the true top, and the gap of 1.8 eV is HSE06's by our DFT code. These values leave out spin–orbit coupling, which hardly changes the ground state's gap.", "Only the nearest neighbours are listed, so longer bonds may be left out.", "The remaining notes are on the crystal's structure and ground state.", "r²SCAN puts Cu's and Ag's filled d levels too high, so such a compound's gap is typically 0.6 to 1.1 eV too narrow, and can close."], "caution": "Some of these results are doubtful; see the notes after them.", "structure": {"cell": {"a": 7.994, "b": 7.987, "c": 11.441}, "sites": [["Cu", "4a", 0, 0, 0], ["Au", "4a", 0, 0, 0.4008], ["In", "8b", 0.25, 0.25, 0.2263], ["S", "8c", 0, 0.2469, 0.0972], ["S", "8d", 0.2151, 0, 0.8612]], "relaxed_in": "r²SCAN", "starting_structure": "a calculated one from the Alexandria database"}, "values": {"host_band_gap_eV": 1.75}, "ground_state": {"method": "r²SCAN", "program": "our DFT code", "energy_above_hull_meV_per_atom": 51, "magnetic_order": "none"}, "notes_on_the_results": {"notes": ["The study in r²SCAN has these doubts. At a charge of −2 the search missed a lower structure, that of the next charge, so its energy and levels aren't settled. That charge may be the lowest in mid-gap, so the energy there isn't settled. The hybrid ran only on its structures, so a level beside a charge of −2 isn't settled here either.", "At a charge of +1 it was run only without spin, between two states that have spin. So a lower state there may have been missed, and the level that skips it isn't settled.", "As the Fermi level rises through the gap, the defect's charge seems to go from +2 to 0, then −3. (+2/0) isn't settled, and came out 0.19 eV above the valence-band top and 1.56 eV below the conduction-band bottom. It takes more than one electron at once, but there the charge +1 lies 0.07 eV higher, so near that a negative U isn't shown. (0/−3) isn't settled, and came out 0.84 eV above the valence-band top and 0.91 eV below the conduction-band bottom. It takes more than one electron at once (negative U), and there the charge −1 lies 0.59 eV higher and −2 lies 0.27 eV higher.", "Counting from the valence-band top, the study from r²SCAN's energies, in the same gap, has (0/−3) at 0.98 eV. Not all of that study's levels are settled.", "At a charge of −3, one Au atom nearby moves 1.4 Å, and then has 2 S at 2.31 Å, while one other Au atom moves 1.4 Å. At a charge of 0, with one unpaired electron and 45% of the atoms' spin on one Cu and one S, one S atom nearby moves 1.3 Å towards the site, and then has 1 S at 2.13 Å and 1 Au at 2.35 Å, while one other S atom moves 0.9 Å. At a charge of +2, with one unpaired electron and 62% of the atoms' spin on one S and one Cu, one S atom nearby moves 2.5 Å, into the empty site, and then has 2 S at 2.08 to 2.15 Å.", "At a charge of +1, HSE06 leaves a force of 0.7 eV/Å, net of any in the perfect cell, on an atom of a localised state that misses being stable by 0.07 eV, so that state might gain up to some tenths of an eV by relaxing.", "At a charge of +1 and −1 at least one starting structure didn't settle, or rearranged the whole cell, and is left out. At a charge of −1 or above, the vacancy's holes can bond the anions around it in many ways. So further starting structures brought those anions together, or moved one towards the empty site. The most promising new structures, if any, were also relaxed in r²SCAN, and count where it finds them clearly lower. A still lower one isn't ruled out. That near the valence-band top, and at so high a charge, (+2/0) may not lie in the gap at all, given the error of the correction for the cell's size."], "on_the_method": {"known_error": "This sort of defect wasn't checked systematically, but donors' levels deeper than 0.1 eV were 0.3 eV from measured ones on average, and anion vacancies' 0.5 eV."}}, "run_times": {"this_property": ["Our DFT code, r²SCAN single point (8 atoms, 4×4×4 k-mesh): 11 s on 4 vCPUs (Intel Xeon).", "Our DFT code, HSE06 single point with band energies (8 atoms, 75 k-points, bands at 1 k-point): 56 s on 16 vCPUs (Intel Xeon).", "Our DFT code, r²SCAN single point with band energies (8 atoms, 5×5×5 k-mesh, bands at 4 k-points): 10 s on 4 vCPUs (Intel Xeon).", "Our DFT code, r²SCAN DFPT Γ-point phonons, permittivity and Born charges with their ground state (8 atoms, 128 k-points, 432-point k-mesh for the density and further k-points of its own for the field's response): 2.1 min on 16 vCPUs (Intel Xeon).", "pydefect, finite-size charge corrections, 49 runs: 2 to 5 s each on 4 vCPUs, summing to 1.9 min.", "Its runs, timed or not, include those on the perfect crystal, and the semilocal search for the defect's structures."]}}